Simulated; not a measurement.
{"formula": "NaZnP", "space_group": "P4/nmm", "property": "Seebeck coefficient against doping and temperature", "of": {"carriers": "electrons"}, "method": {"name": "Boltzmann equation at a constant relaxation time, on HSE06's bands with spin–orbit coupling, as our own script fitted them to its levels and r²SCAN's", "program": "The DFT code and BoltzTraP2 26.3.1", "known_error": "In our only tests with gaps over 1 eV in r²SCAN, on three oxides and TiCoSb, whose gaps reach 2.2 eV, it fell short of all 14 measured coefficients, typically by a third."}, "notes": ["Each mass is that of one parabolic band with as many electrons and the same conductivity or Seebeck coefficient.", "While one sign of carrier conducts, the coefficient depends on how the relaxation time changes with energy, and not on its length. The second set of values has scattering in proportion to the density of states, which in doped crystals missed measurements by more, nearly always falling short, and sometimes had the wrong sign.", "Doping only moves the Fermi level in the static crystal's bands, which is crude at 10²¹ per cm³. Phonon drag and polarons are left out, and whether the crystal can be so doped or so heated isn't calculated.", "The remaining notes are on the crystal's structure and ground state.", "A real form can lie above another if it is made at high pressure or temperature. DFT can also misrank two forms, as r²SCAN puts rutile above anatase, and hcp Co above bcc.", "The gap in r²SCAN is typically 20 to 30% too narrow, by our tests."], "caution": "Some of these results are doubtful; see the notes after them.", "values": {"net_doping_per_cm3": [1e+18, 1e+19, 1e+20, 1e+21], "seebeck_coefficient_microvolt_per_K": {"300 K": [-400, -212, -76, -48], "600 K": [-503, -308, -139, -88], "900 K": [-576, -380, -204, -124]}, "seebeck_coefficient_with_scattering_by_density_of_states_microvolt_per_K": {"300 K": [-345, -159, -44, 7], "600 K": [-438, -244, -85, 10], "900 K": [-495, -299, -121, -5]}, "seebeck_coefficient_by_axis_microvolt_per_K": {"a": {"300 K": [-400, -212, -76, -44], "600 K": [-502, -307, -137, -81], "900 K": [-572, -376, -198, -115]}, "c": {"300 K": [-385, -196, -89, -84], "600 K": [-527, -337, -211, -147], "900 K": [-689, -495, -332, -191]}}, "conductivity_over_relaxation_time_1e18_per_ohm_m_s": {"300 K": [0.1, 0.99, 8.9, 69], "600 K": [0.093, 0.92, 8.6, 68], "900 K": [0.086, 0.85, 8.1, 66]}, "conductivity_over_relaxation_time_by_axis_1e18_per_ohm_m_s": {"a": {"300 K": [0.15, 1.4, 13, 93], "600 K": [0.14, 1.3, 12, 90], "900 K": [0.12, 1.2, 12, 88]}, "c": {"300 K": [0.0083, 0.079, 0.57, 21], "600 K": [0.0074, 0.073, 0.75, 22], "900 K": [0.0094, 0.095, 1.1, 24]}}, "undoped_seebeck_coefficient_microvolt_per_K": {"900 K": -211}, "undoped_seebeck_coefficient_with_scattering_by_density_of_states_microvolt_per_K": {"900 K": -858}, "undoped_seebeck_coefficient_by_axis_microvolt_per_K": {"a": {"900 K": -206}, "c": {"900 K": -365}}, "undoped_conductivity_over_relaxation_time_1e18_per_ohm_m_s": {"900 K": 0.00023}, "undoped_conductivity_over_relaxation_time_by_axis_1e18_per_ohm_m_s": {"a": {"900 K": 0.00033}, "c": {"900 K": 2.4e-05}}, "undoped_carriers_of_each_sign_per_cm3": {"900 K": 1600000000000000.0}, "fermi_level_above_the_conduction_band_bottom_eV": {"300 K": [-0.05, 0.02, 0.14, 0.47], "600 K": [-0.17, -0.04, 0.12, 0.45], "900 K": [-0.31, -0.13, 0.09, 0.42]}, "conductivity_mass_in_electron_masses": {"300 K": [0.28, 0.29, 0.32, 0.41], "600 K": [0.3, 0.31, 0.33, 0.42], "900 K": [0.33, 0.33, 0.35, 0.42]}, "seebeck_mass_in_electron_masses": {"300 K": [0.48, 0.49, 0.57, 1.6], "600 K": [0.54, 0.54, 0.59, 1.6], "900 K": [0.63, 0.64, 0.72, 1.6]}, "highest_power_factor_over_relaxation_time_1e10_W_per_m_K2_s": {"300 K": 16, "600 K": 53, "900 K": 100}, "doping_at_that_power_factor_per_cm3": {"300 K": 1e+21, "600 K": 1e+21, "900 K": 1e+21}, "seebeck_coefficient_at_that_power_factor_microvolt_per_K": {"300 K": -48, "600 K": -88, "900 K": -124}, "with_a_coefficient_of_at_least_100_microvolt_per_K": {"highest_power_factor_over_relaxation_time_1e10_W_per_m_K2_s": {"300 K": 5.4, "600 K": 18}, "doping_at_that_power_factor_per_cm3": {"300 K": 5e+19, "600 K": 2e+20}, "seebeck_coefficient_at_that_power_factor_microvolt_per_K": {"300 K": -108, "600 K": -100}}, "gap_of_these_bands_eV": 1.75}, "structure": {"origin_choice": 2, "cell": {"a": 4.03, "c": 6.864}, "sites": [["Na", "2c", 0.25, 0.25, 0.3552], ["Zn", "2a", 0.75, 0.25, 0], ["P", "2c", 0.25, 0.25, 0.7886]], "relaxed_in": "r²SCAN", "starting_structure": "a calculated one from the Materials Project"}, "ground_state": {"method": "r²SCAN", "program": "dft", "energy_above_hull_meV_per_atom": 21, "magnetic_order": "none"}, "notes_on_the_results": {"notes": ["The bands are r²SCAN's, corrected by a fit to HSE06's own levels at 55 k-points. Near the edges the fit misses a point that is left out of it by about 2 meV, on average.", "The bands have a gap of 1.75 eV, against a gap of 1.20 eV in r²SCAN with spin–orbit coupling.", "Within 0.3 eV of their bottom, the conduction bands have minima at Γ (one valley) and at Γ (one valley, 0.16 eV higher).", "The sums count the calculated bands' states within 1.2 eV of the band edges, with BoltzTraP2's limit on the Fermi function's argument (fd._FD_XMAX) set to 60. For the second set, our script finds the mean squared velocity at each energy in bins of 0.005 meV, on up to eight randomly shifted k-meshes.", "BoltzTraP2 interpolated the bands from 516 k-points that symmetry leaves distinct, and misses further points near the edges by about 1 meV. As a check, the sums were repeated with those further points in the interpolation, with other random shifts. That changes the given tables of Seebeck coefficients and conductivities by 2% or less, with a coefficient's size taken as at least 86 μV/K and at most 500.", "The undoped values hang on the gap, and the coefficient above all on the assumption that electrons and holes have the same relaxation time. At 900 K they hold only for a perfect crystal, since a real one's defects can outnumber so few carriers. At 300 and 600 K so few carriers cross the gap that they aren't given.", "The values without an axis are for grains of all orientations side by side. It can conduct under 5% as well along c as it does at best, so the coefficient there is of little use.", "The highest power factor is sought among the dopings of 10¹⁷ to 10²¹ per cm³ that give the coefficient the carriers' own sign, and leave the Fermi level within 0.5 eV of the gap. At 300, 600 and 900 K it is still rising at one of those limits. At 300 and 600 K its coefficient is under 100 μV/K in size, so the carriers' own conduction of heat would leave a poor thermoelectric.", "The remaining notes are on the crystal's structure and ground state.", "The crystal lies 21 meV per atom above another structure of this formula, one built by analogy with a form of KZnP, in space group P6_3/mmc."]}, "run_times": {"this_property": ["r²SCAN+SOC single point with band energies, 5 runs (6 atoms, 96 k-points): from 3 s (bands at 50 k-points) to 17 s (bands at 126 k-points) on 16 vCPUs, summing to 35 s.", "r²SCAN+SOC single point with band energies, 3 runs (6 atoms, 96 k-points): from 13 s (bands at 12 k-points) to 17 s (bands at 19 k-points) on 4 vCPUs (Intel Xeon), summing to 45 s.", "Gaussian-process model of a hybrid's correction to the bands, 3 runs: 2 s each on 4 vCPUs (AMD EPYC), summing to 6 s.", "HSE06+SOC single point with band energies, 2 runs (6 atoms, 75 k-points, light settings): 47 s (bands at 19 k-points) and 98 s (bands at 24 k-points) on 16 vCPUs (Intel Xeon).", "BoltzTraP2, band interpolation and Boltzmann transport, 2 runs (6 atoms, 7 bands): 31 s (544 irreducible k-points) and 38 s (516 irreducible k-points) on 4 vCPUs (AMD EPYC).", "BoltzTraP2, band interpolation and search for valleys (6 atoms, 7 bands, 516 irreducible k-points): 23 s on 4 vCPUs (AMD EPYC).", "Together these used 58 vCPU-minutes."]}}